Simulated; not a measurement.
{"formula": "GaN", "space_group": "P4_2/mnm", "property": "lattice thermal conductivity", "of": {"temperature_K": 600}, "method": {"name": "the phonons' Boltzmann equation with three-phonon, four-phonon and isotope scattering, and wave-like tunnelling between branches, on forces from r²SCAN", "program": "The DFT code, phono3py 4.13 and FourPhonon 1.3, with our own scripts for the force constants", "known_error": "In our test of r²SCAN near 300 K on 44 crystals that are bonded in three dimensions, it lay typically 13% above single crystals' measured values and 50% above polycrystals', and one in ten was off by a factor of 2."}, "notes": ["The conductivity is a mean over directions, for the perfect lattice as it is at 0 K, whether or not that survives to this temperature.", "The force constants were fitted to the forces in 90 randomly displaced supercells, with Born charges found by perturbation theory with r²SCAN.", "The strongest bonds set the cubic forces' share, which says little of a loosely held atom.", "The carriers' medians are weighted by the heat that each mode carries, and that of the free path needn't be the product of the other two. These medians follow whichever modes still carry the heat, so more scattering can raise them.", "Branches are counted from the lowest at each wavevector.", "The phonons' mesh has 1,377 wavevectors, and a listed mode's share of the heat is that of all its equivalent wavevectors together. The modes nearest Γ also stand for the longer waves that the mesh misses, so their shares, and those of the lowest frequencies, depend on the mesh.", "The grains' walls are taken to scatter every phonon. The values by axis within one grain include tunnelling.", "Wavevectors q are in the reciprocal axes of the conventional cell.", "The remaining notes are on the crystal's structure and ground state.", "The gap in r²SCAN is typically 20 to 30% too narrow, by our tests."], "structure": {"cell": {"a": 5.468, "c": 3.182}, "sites": [["Ga", "4f", 0.1792, 0.1792, 0], ["N", "4g", 0.1828, 0.8172, 0]], "relaxed_in": "r²SCAN", "starting_structure": "a calculated one from the Alexandria database"}, "values": {"conductivity_W_per_m_K": 62, "conductivity_by_axis_W_per_m_K": {"a": 55, "b": 55, "c": 75}, "isotopically_pure_conductivity_W_per_m_K": 64, "conductivity_in_100_nm_grains_W_per_m_K": 23, "conductivity_by_axis_within_one_100_nm_grain_W_per_m_K": {"a": 19, "b": 19, "c": 30}, "frequency_below_which_heat_is_carried_in_100_nm_grains_cm-1": {"50%": 140, "90%": 242}, "percent_of_heat_by_the_lowest_three_branches_in_100_nm_grains": 48, "lattice_thermal_diffusivity_mm2_per_s": 20, "isochoric_heat_capacity_MJ_per_m3_K": 3.15, "heat_carriers": {"median_free_path_nm": 230, "median_speed_km_per_s": 3.9, "median_lifetime_ps": 48, "percent_of_heat_capacity_that_carries_half_the_heat": 0.85}, "frequency_below_which_heat_is_carried_cm-1": {"50%": 82, "90%": 209}, "percent_of_heat_by_frequency_cm-1": {"0 to 50": 26, "50 to 75": 20, "75 to 100": 12, "100 to 125": 13, "125 to 150": 8, "150 to 175": 7, "175 to 200": 3, "200 to 225": 4, "225 to 250": 4, "over 250": 4}, "percent_of_heat_by_branch": {"1": 25, "2": 29, "3": 18, "4": 11, "5": 3, "6": 2, "7 to 24": 12}, "modes_that_carry_the_most_heat": [{"branch": 2, "at": "q = (1/9, 0, 1/17)", "equivalent_wavevectors": 8, "frequency_cm-1": 38, "speed_km_per_s": 4.1, "lifetime_ps": 480, "percent_of_heat": 5.3}, {"branch": 3, "at": "q = (1/9, 0, 0)", "equivalent_wavevectors": 4, "frequency_cm-1": 47, "speed_km_per_s": 6.9, "lifetime_ps": 220, "percent_of_heat": 4.2}, {"branch": 3, "at": "q = (1/9, 0, 1/17)", "equivalent_wavevectors": 8, "frequency_cm-1": 67, "speed_km_per_s": 7.3, "lifetime_ps": 100, "percent_of_heat": 3.5}, {"branch": 3, "at": "q = (0, 0, 1/17)", "equivalent_wavevectors": 2, "frequency_cm-1": 50, "speed_km_per_s": 8.0, "lifetime_ps": 260, "percent_of_heat": 2.9}, {"branch": 1, "at": "q = (1/9, 0, 0)", "equivalent_wavevectors": 4, "frequency_cm-1": 26, "speed_km_per_s": 3.8, "lifetime_ps": 440, "percent_of_heat": 2.5}, {"branch": 2, "at": "q = (1/9, 1/9, 1/17)", "equivalent_wavevectors": 8, "frequency_cm-1": 49, "speed_km_per_s": 4.2, "lifetime_ps": 200, "percent_of_heat": 2.1}, {"branch": 1, "at": "q = (1/9, 0, 1/17)", "equivalent_wavevectors": 8, "frequency_cm-1": 37, "speed_km_per_s": 4.0, "lifetime_ps": 180, "percent_of_heat": 1.9}, {"branch": 1, "at": "q = (1/9, 1/9, 1/17)", "equivalent_wavevectors": 8, "frequency_cm-1": 42, "speed_km_per_s": 3.6, "lifetime_ps": 230, "percent_of_heat": 1.8}], "heat_capacity_weighted_anharmonic_linewidth_percent_of_frequency": 1.3, "cubic_forces_at_classical_thermal_displacements_percent_of_harmonic": 20, "four_phonon_percent_of_heat_carrying_phonons_scattering": 11, "tunnelling_percent_of_conductivity": 0}, "ground_state": {"method": "r²SCAN", "program": "dft", "energy_above_hull_meV_per_atom": 56, "magnetic_order": "none"}, "notes_on_the_results": {"notes": ["The conductivity would be 12% higher without four-phonon scattering, and 2% lower in the relaxation-time approximation.", "Our own correction for the longest sound waves, which phono3py's mesh samples poorly, gives 13% of the conductivity.", "By the fitted force constants, the lowest optical mode at Γ is 83 cm⁻¹, moving the atoms mostly perpendicular to c, with 85% of its kinetic energy on Ga and 15% on N; and the lowest mode of the waves that double the cell, at X, is 100 cm⁻¹, moving the atoms mostly along c, with 85% of its kinetic energy on Ga and 15% on N. A mode can be low because its atoms are heavy, so these shares needn't show which atom is held most loosely.", "A separate calculation of its harmonic spectrum, by frozen waves, found no imaginary mode at its own wavevectors.", "The remaining notes are on the crystal's structure and ground state.", "The crystal lies 56 meV per atom above another structure of this formula, one from the Materials Project in space group P6_3mc."]}, "run_times": {"this_property": ["Drawing of randomly displaced supercells: 1 s on 4 vCPUs (AMD EPYC).", "r²SCAN single point, 94 runs: from 7 s (24 atoms, 2×2×2 k-mesh) to 23 s (40 atoms, 12 k-points) on 4 vCPUs (AMD EPYC), summing to 20 min.", "r²SCAN DFPT permittivity and Born charges with their ground state (8 atoms, 160 k-points, further k-points of its own for the field's response): 19 s on 4 vCPUs (AMD EPYC).", "phono3py and FourPhonon, phonon Boltzmann transport with three-phonon scattering and randomly sampled four-phonon processes, after a fit of force constants to given forces (8 atoms, 1,377 three-phonon q-points): 4.0 min on 16 vCPUs (AMD EPYC).", "Together these used 2.4 vCPU-hours."]}}